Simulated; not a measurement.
{"formula": "GaSb", "crystal": "GaSb", "space_group": "F-43m", "property": "how much a point defect lowers the lattice thermal conductivity", "of": {"defect": "Mg between the atoms", "charge": 2, "unpaired_electrons": 0, "masses_amu": {"Mg": 24.3}, "1e20_per_cm3_as_percent_of_the_atoms": 0.29}, "series": ["Defects between the atoms in GaSb, at a charge of +2, as scatterers of heat", "Mg between the atoms in GaSb, at each charge, as a scatterer of heat", "Mg between the atoms in different crystals, at a charge of +2, as a scatterer of heat"], "method": {"programs": "VASP 6.6.1 for the forces, phono3py 4.13 for three-phonon scattering and the Boltzmann equation, FourPhonon 1.3 for four-phonon scattering, and our own scripts for the sum over the three lowest branches, isotope scattering (by Tamura's formula), relaxations, force constants and T-matrix", "steps": ["The defect's spin and starting structure were taken from a separate search of ours in VASP, among several structures. By that search's energies in r²SCAN+rVV10, set against HSE06's band edges, this is its stable charge for Fermi levels from 0 to 0.52 eV above the valence-band top, in a gap of 0.88 eV.", "It was relaxed in r²SCAN in supercells of 64 and 216 sites, and from r²SCAN's structure in HSE06 and in PBEsol in 64, each at that method's own lattice constants, in a uniform background charge. Since one k-point can distort a defect in the small supercell, r²SCAN relaxed it there with 4 symmetric ones, and the force that one alone then leaves was taken out of the other two methods' relaxations. Its distances and stretching constants are given for the large supercell in r²SCAN, and for the small one in the other two.", "In each of those, force constants were calculated for the guest and its first neighbours, and for any far-moved or spin-bearing atoms and their neighbours, by moves of ±0.02 Å, with symmetry used for equivalent atoms. HSE06 and PBEsol take the change from the small supercell to the large one from r²SCAN. Further out, to about 12 Å, the change in the force constants comes from the defect's strain and the pure crystal's third-order constants.", "Each phonon's rate of scattering is the T-matrix's, which holds to all orders for one defect in an endless crystal (after Mingo and others, 2010). It's averaged over the defect's orientations, multiplied by the concentration, and added to the phonon's other rates. A rate that is given for a frequency is a weighted mean over the phonons within about 12% of it, each scaled to it as the fourth power (or within about 20% and as the square, for the pure crystal's). So near a sharp resonance it can be far from the rate at that very frequency. Mass and bonds interfere, so their separate parts don't add up to the whole. A resonance here is a frequency at which one scattering channel's phase shift rises through an odd multiple of π/2, where that channel scatters as strongly as it can. It may be sharp or very broad, and is counted only if the shift goes on by at least 0.1π before it falls back. The shifts are found with the crystal's spectrum smoothed over about 0.2% of its highest frequency, so a resonance that needs a sharper feature of that spectrum, such as a flat band's edge, isn't counted. In 200 tests on coarser grids of frequencies and wavevectors, 96% gave the same result within 3%. In the others the lowest resonance moved by up to 60%, or was found on only one grid.", "The pure crystal was relaxed in each method, at 0 K and with no thermal expansion. HSE06's was relaxed in r²SCAN with the hybrid's change in the forces and stress added, as found in a supercell of 64 atoms.", "Its harmonic force constants come from moving each atom by ±0.02 Å, in r²SCAN in a supercell of 216 atoms. HSE06's and PBEsol's are those, plus the method's own difference from r²SCAN in 64 atoms. Each supercell has one k-point, away from Γ, and a cutoff of 420 eV. The host's Ga has its d shell in the PAW core. The dipoles' long-range part has VASP's Born charges in PBEsol, and the electronic permittivity in r²SCAN from our DFT code. It's multiplied by 1.07 in HSE06 and 0.92 in PBEsol, as fitted to their distant force constants.", "Its third- and fourth-order constants were fitted to the forces in small, randomly shaken supercells, in r²SCAN and in PBEsol. HSE06 has no fit of its own. It takes r²SCAN's, with the third order multiplied by 1.07, the ratio of the two methods' cubic forces in one shaken supercell.", "The conductivity is the lattice's alone, with three-phonon, four-phonon and natural isotope scattering, and is a mean over directions unless one is named. Relaxation times were summed over a mesh of 29,791 wavevectors, except in the three lowest branches, which our own script summed over 6,000 distinct ones that crowd towards Γ. There the three- and four-phonon rates are interpolated, with the three-phonon ones near Γ calculated on meshes two and four times as fine. For longer waves than were calculated, both are taken to fall as the square of the frequency. What the full solution of the Boltzmann equation adds to the relaxation times' result was taken from a mesh of 9,261 wavevectors, and the tunnelling between branches was added."], "known_error": "This method missed our pass mark against measurements at 300 K. For 11 impurities that give few free carriers, r²SCAN's added thermal resistivity is typically off by a factor of 1.6, either way, where the mark was 1.5. The worst three are off by 2.5 to 3, and the conductivity itself typically by 22%. Of 21 pairs of their samples that differ clearly, 15 are in the right order. A twelfth impurity gave no result. No interstitial is in that check. It's much worse for dopants that give free carriers. For five in Si, 3C-SiC and GaN, the measured added resistivity is typically four times r²SCAN's, and can be far more, probably because the carriers' own scattering is left out. So these values aren't those of a crystal with that many free carriers. The change in the force constants is cut off beyond the nearest atoms, in every method alike. Against r²SCAN's own forces for a frozen sound wave, on ten dopants, that put the bonds' part of the scattering off by about 10% in the middle of the acoustic band, and by a typical factor of 1.5 (2.7 at worst) at the lowest frequencies tested, either way. Against published calculations of 12 defects, r²SCAN's added resistivity is within 40% for nine. For three shallow dopants it's about two to four times smaller than theirs, which we haven't explained."}, "results": {"r²SCAN": {"mean_conductivity_at_300_K_without_free_carriers_W_per_m_K": {"pure": 36.0, "1e17 per cm³": 36.0, "1e18 per cm³": 35.8, "1e19 per cm³": 34.8, "1e20 per cm³": 28.7, "1e21 per cm³": 15.9}, "defects_per_cm3_that_lower_it_by": {"a tenth": 3.8e+19, "half": 6.8e+20}, "with_1e20_defects_per_cm3": {"fall_at_300_K_percent": 20, "added_thermal_resistivity_at_300_K_m_K_per_kW": 7.1, "conductivity_at_300_K_with_part_of_the_scattering_W_per_m_K": {"the change of the bonds alone, as if the guest had no mass": 29.2}, "other_conductivities_W_per_m_K": {"at 200 K": {"pure": 58.8, "with_defects": 42.9}, "at 400 K": {"pure": 25.2, "with_defects": 21.2}, "at 600 K": {"pure": 15.2, "with_defects": 13.6}, "with boundaries that limit free paths to 20 nm, at 300 K": {"pure": 4.6, "with_defects": 3.77}, "with boundaries that limit free paths to 100 nm, at 300 K": {"pure": 11.0, "with_defects": 8.29}, "with boundaries that limit free paths to 1000 nm, at 300 K": {"pure": 23.4, "with_defects": 17.8}}, "below_which_half_of_the_heat_is_carried_by_relaxation_times_at_300_K": {"frequency_THz": {"pure": 1.2}, "free_path_nm": {"pure": 530}}, "mean_scattering_rates_of_phonons_at_300_K_per_ns": {"0.5 THz": {"by_the_defects": 0.0098, "by_their_bonds_alone": 0.0068, "in_the_pure_crystal": 1.8}, "1 THz": {"by_the_defects": 0.3, "by_their_bonds_alone": 0.22, "in_the_pure_crystal": 2.5}, "1.5 THz": {"by_the_defects": 10, "by_their_bonds_alone": 9.6, "in_the_pure_crystal": 15}, "2 THz": {"by_the_defects": 35, "by_their_bonds_alone": 37, "in_the_pure_crystal": 44}, "3 THz": {"by_the_defects": 33, "by_their_bonds_alone": 21, "in_the_pure_crystal": 50}}}, "lowest_resonance": {"frequency_THz": 2.7}, "the_guest's_neighbours": [{"to": "4 Ga", "distance_Å": 2.8, "stretching_constant_eV_per_Å2": 2.2}, {"to": "6 Sb", "distance_Å": 3.1, "stretching_constant_eV_per_Å2": 1.1}], "principal_stiffnesses_against_moving_that_atom_alone_eV_per_Å2": {"Mg": [3.6, 3.6, 3.6]}}, "PBEsol": {"mean_conductivity_at_300_K_without_free_carriers_W_per_m_K": {"pure": 29.6, "1e17 per cm³": 29.6, "1e18 per cm³": 29.5, "1e19 per cm³": 28.6, "1e20 per cm³": 23.2, "1e21 per cm³": 13.0}, "defects_per_cm3_that_lower_it_by": {"a tenth": 3.4e+19, "half": 6.5e+20}, "with_1e20_defects_per_cm3": {"fall_at_300_K_percent": 22, "added_thermal_resistivity_at_300_K_m_K_per_kW": 9.4, "conductivity_at_300_K_with_part_of_the_scattering_W_per_m_K": {"the change of the bonds alone, as if the guest had no mass": 23.5}, "other_conductivities_W_per_m_K": {"at 200 K": {"pure": 49.8, "with_defects": 35.0}, "at 400 K": {"pure": 20.4, "with_defects": 17.0}, "at 600 K": {"pure": 11.8, "with_defects": 10.6}, "with boundaries that limit free paths to 20 nm, at 300 K": {"pure": 4.13, "with_defects": 3.35}, "with boundaries that limit free paths to 100 nm, at 300 K": {"pure": 9.46, "with_defects": 7.07}, "with boundaries that limit free paths to 1000 nm, at 300 K": {"pure": 19.6, "with_defects": 14.6}}, "below_which_half_of_the_heat_is_carried_by_relaxation_times_at_300_K": {"frequency_THz": {"pure": 1.2}, "free_path_nm": {"pure": 420}}, "mean_scattering_rates_of_phonons_at_300_K_per_ns": {"0.5 THz": {"by_the_defects": 0.013, "by_their_bonds_alone": 0.009, "in_the_pure_crystal": 1.9}, "1 THz": {"by_the_defects": 0.59, "by_their_bonds_alone": 0.47, "in_the_pure_crystal": 3.7}, "1.5 THz": {"by_the_defects": 22, "by_their_bonds_alone": 23, "in_the_pure_crystal": 24}, "2 THz": {"by_the_defects": 40, "by_their_bonds_alone": 41, "in_the_pure_crystal": 53}, "3 THz": {"by_the_defects": 56, "by_their_bonds_alone": 33, "in_the_pure_crystal": 98}}}, "lowest_resonance": {"frequency_THz": 2.5}, "the_guest's_neighbours": [{"to": "4 Ga", "distance_Å": 2.8, "stretching_constant_eV_per_Å2": 2.1}, {"to": "6 Sb", "distance_Å": 3.09, "stretching_constant_eV_per_Å2": 1.1}], "principal_stiffnesses_against_moving_that_atom_alone_eV_per_Å2": {"Mg": [3.6, 3.6, 3.6]}}}, "structure": {"host": {"cell_in_Å": {"r²SCAN": {"a": 6.136}, "PBEsol": {"a": 6.127}}, "sites_in_r²SCAN": [["Ga", "4a", 0.0, 0.0, 0.0], ["Sb", "4c", 0.25, 0.25, 0.25]], "starting_structure": "a calculated one from the Materials Project"}, "the_guest's_place_in_r²SCAN_as_fractions_of_the_cell": [0.25, 0.25, 0.75], "nearby_atoms_in_r²SCAN_in_Å_from_the_guest_with_x_along_a_and_y_in_the_plane_of_a_and_b": [["Mg", 0.0, 0.0, 0.0], ["Ga", 1.62, 1.62, 1.62], ["Ga", -1.62, 1.62, -1.62], ["Ga", 1.62, -1.62, -1.62], ["Ga", -1.62, -1.62, 1.62], ["Sb", 0.0, 0.0, 3.1], ["Sb", -3.1, 0.0, 0.0], ["Sb", 0.0, 3.1, 0.0], ["Sb", 0.0, -3.1, 0.0], ["Sb", 3.1, 0.0, 0.0], ["Sb", 0.0, 0.0, -3.1]]}, "notes": {"on all the methods": ["These values are for this defect alone, spread at random, with no clusters or precipitates. The higher concentrations may be far more than the crystal can dissolve.", "A charged defect comes with free carriers or with other defects that balance its charge, and their own scattering is left out, as is any heat that carriers conduct. For a shallow dopant, the free carriers can scatter more than the dopant does.", "The charge's pull on the ions is included only within the supercell. In 16 tests in r²SCAN, carrying it on to 11 Å by Coulomb's law typically raised the added resistivity by about 10% (from −4 to +21%), so it's probably a little low here, unless other charges screen that pull. The rates at the lowest frequencies typically rose by half, and at most nearly threefold, while some others fell. In 56 more tests it moved the lowest resonance by over 10% in about a tenth, and at most by a factor of two.", "Spin–orbit coupling is left out.", "In r²SCAN, the added resistivity at 1e20 per cm³ changes by 1.1% without the finest mesh of wavevectors, by relaxation times.", "The pure crystal's band gap closes, or nearly so, at Γ in PBEsol. The supercells' k-points avoid Γ, and have a gap.", "The pure crystal's own force constants and scattering rates were calculated once beforehand, in 258 core-hours, which the runs below leave out.", "VASP prints its BRMIX warning once in a charged cell's first, rough run, since that starts from neutral atoms' density. That one is harmless."]}, "run_times": ["r²SCAN relaxation in VASP, 3 runs (65 to 217 atoms): 338 to 1,693 s each on 32 vCPUs (AMD EPYC, Intel Xeon).", "r²SCAN relaxation in VASP (65 atoms): 70 s on 16 vCPUs (Intel Xeon).", "r²SCAN force constants in VASP (65 atoms): 877 s on 16 vCPUs (Intel Xeon).", "the change in the force constants, and the supercell's stability, 4 runs: 1 to 3 s each on 4 vCPUs (AMD EPYC, Intel Xeon).", "r²SCAN force constants in VASP, 3 runs (217 atoms): 2,349 to 2,804 s each on 32 vCPUs (AMD EPYC).", "the T-matrix, and the Boltzmann equation in phono3py, 3 runs: 314 to 636 s each on 16 vCPUs (AMD EPYC).", "the scattering's phase shifts, for any resonances, 3 runs: 63 to 95 s each on 16 vCPUs (AMD EPYC).", "HSE06 relaxation in VASP (65 atoms): 632 s on 16 vCPUs (AMD EPYC).", "HSE06 force constants in VASP (65 atoms): 2,075 s on 16 vCPUs (AMD EPYC).", "PBEsol relaxation in VASP (65 atoms): 80 s on 16 vCPUs (AMD EPYC).", "PBEsol force constants in VASP (65 atoms): 370 s on 16 vCPUs (AMD EPYC)."]}